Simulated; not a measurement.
{"material": "amorphous In₅₉Si₂₉Sn₁₂ oxide", "family": "amorphous oxide semiconductors", "design": {"base": "In", "second": "Sn", "second_percent": 12, "third": "Si", "third_percent": 29, "fourth": null, "fourth_percent": 0}, "nominal_atomic_percent": {"In": 21.81, "O": 63.03, "Si": 10.72, "Sn": 4.44}, "method": "The learned potential PET-MAD-S 1.6 cooled 6 melts of about 101 atoms (starting temperature 3200 to 4100 K) at 71 to 90 K/ps, with its pressure corrected to DFT's, to 45% of their starting temperature, and then to 300 K in a few ps. r²SCAN+rVV10 then relaxed each glass's atoms and volume at 0 K. Springs kept the hot anions from pairing. So fast a quench leaves more disorder than a real glass has, and the composition may really crystallise or unmix. VASP then calculated the cells in r²SCAN+rVV10 at one k-point, without spin. A cell counts as relaxed if no force is over 0.15 eV/Å. A learned potential proposes how the ions follow a strain or a field, and directions in which it slides are pinned. That can leave one cell's modulus a fifth too high. The moduli are Voigt's averages, an upper bound. Neighbours are counted within 1.32 times the cation's usual distance to its three nearest anions, and their means are over the cations. The mean bond length averages each kind of bond's median. The formation energy is from the elements' crystals and molecules, whose runs had their own cutoff and k-meshes, with no correction. The electrons' responses are plain r²SCAN's. ε∞ is from our DFT code, by perturbation theory on a 3×3×3 mesh, with the cells as VASP had relaxed them. The ions' part of κ is VASP's, with Born charges from a finite field at one k-point. The spectrum is VASP's, of independent electrons on a 3×3×3 mesh, with the empty bands raised by HSE06's shift. Tauc's line is fitted where α is 30,000 to 200,000 per cm, and no gap is given where it ends well below the cells' lowest transitions. The index is at 633 nm, from our DFT code's ε∞, with that spectrum's dispersion.", "check_against_measurements": {"summary": "Against measurements on dense films and bulk glasses of oxides and oxynitrides, this method's mean error, and its root-mean-square error in a change, were: density 1% low and 5% (45 cases); Young's modulus 18% low and 21% (29 cases); index 1% high and 3% (34 cases); dielectric constant κ 3% low and 37% (76 cases); Tauc gap 13% low and 23% (31 cases, and 1 with no value). Over amorphous materials of all sorts, they were 1% high and 2% for 50 bond lengths, and 1% high and 13% for 53 coordination numbers. No formation energy or thermal conductivity was compared. Those cases had ε∞ from VASP's finite field at one k-point, so the index and κ with our DFT code's ε∞ haven't been compared with measurements.", "properties": {"density": {"bar": "met", "least_change_taken_as_resolved": "12%"}, "Young's modulus": {"bar": "missed, with an error in a change of 21% (23% among films), against a bar of 11% and 64% for predicting no change", "least_change_taken_as_resolved": "26%"}, "refractive index": {"bar": "missed, with an error in a change of 4.1% among films, against a bar of 3.5% and 19% for predicting no change", "least_change_taken_as_resolved": "7%"}, "dielectric constant κ": {"bar": "missed, with an error in a change of 37% (45% among films), against a bar of 15% and 90% for predicting no change", "least_change_taken_as_resolved": "57%"}, "mean bond length": {"bar": "missed, with an error in a change of 2.7% among films, against a bar of 2% and 22% for predicting no change", "least_change_taken_as_resolved": "4%"}, "mean coordination number": {"bar": "missed, with an error in a change of 13% (15% among films), against a bar of 10% and 69% for predicting no change", "least_change_taken_as_resolved": "17%"}}}, "density_g_per_cm3": {"mean": 5.525, "standard_error": 0.044, "cells": 6}, "youngs_modulus_gpa": {"mean": 97.131, "standard_error": 3.229, "cells": 6}, "refractive_index": {"mean": 1.93, "standard_error": 0.008, "cells": 4}, "static_dielectric_constant": {"mean": 12.094, "standard_error": 0.492, "cells": 4}, "mean_coordination": {"mean": 5.183, "standard_error": 0.04, "cells": 6}, "mean_bond_length_angstrom": {"mean": 2.024, "standard_error": 0.003, "cells": 6}, "formation_energy_ev_per_atom": {"mean": -2.145, "standard_error": 0.007, "cells": 6}, "reuss_lower_bound_on_youngs_modulus_gpa": 89.306, "neighbours": {"In": {"O": {"number": 5.629, "median_distance_angstrom": 2.156}}, "O": {"In": {"number": 1.945, "median_distance_angstrom": 2.156}, "Si": {"number": 0.688, "median_distance_angstrom": 1.636}, "Sn": {"number": 0.406, "median_distance_angstrom": 2.052}}, "Si": {"O": {"number": 4.046, "median_distance_angstrom": 1.636}}, "Sn": {"O": {"number": 5.741, "median_distance_angstrom": 2.052}}}, "notes_on_the_results": {"remarks": ["HSE06's highest filled and lowest empty levels at Γ, which may be a defect's, lie 3.03, 3.07, 2.93, 3.04 eV apart in the cells. It puts the six levels on each side of the gap 1.15 eV further apart, on average, than r²SCAN does.", "No Tauc gap is given, since the fitted line ends below the cells' lowest transitions.", "The cells' own indices are 1.924, 1.954, 1.925, 1.919, and those cells' mean density is 5.493 g/cm³."]}, "run_times": ["r²SCAN response to a field in our DFT code, 4 runs (100 to 103 atoms): 27 to 30 s each on one H100."]}